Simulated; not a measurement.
{"formula": "Bi2GaS4Cl", "space_group": "C2/m", "property": "refractive index and optical absorption", "method": {"name": "r²SCAN+rVV10 by independent particles, moved to HSE06's gap, without excitons, local fields, phonons or spin–orbit coupling", "program": "dft", "known_error": "In our tests on 54 crystals with direct gaps over 1.2 eV, it missed the refractive index measured below the gap by 3% on average, while Abbe numbers were about a quarter too high, and absorption near the edge was often only half the measured."}, "notes": ["Local fields would lower the index and the absorption most for light polarised perpendicular to its layers. In our tests on four layered semiconductors, that index less the one within the layers was 0.2 to 0.6 too high, so a large birefringence may be half the real one, and a small one many times too small or of the wrong sign. If p, d or f levels of Bi form a band edge, spin–orbit coupling mixes them, which can brighten a weak or forbidden transition, though not one that parity forbids, and can shrink the spread between polarisations.", "The onsets share the error of HSE06's gap. In our tests on 56 compounds of Tl, Pb or Bi, HSE06 without spin–orbit coupling missed the measured gap by 0.5 eV on average, and was usually too wide.", "Coordinates of k are in the reciprocal axes of the conventional cell.", "The remaining notes are on the crystal's structure and ground state.", "Without spin–orbit coupling, the gap in r²SCAN+rVV10 of a compound of Pb, Bi or Po can be far wider than the real one, as it is in PbTe and Bi₂Te₃.", "With spin–orbit coupling a gap in r²SCAN+rVV10 is usually too narrow, so it needn't be nearer the real one than the gap without."], "caution": "Some of these results are doubtful; see the notes after them.", "structure": {"cell": {"a": 12.059, "b": 3.823, "c": 8.806, "beta": 117.21}, "sites": [["Bi", "4i", 0.2019, 0, 0.7414], ["Ga", "2a", 0, 0, 0], ["S", "4i", 0.1558, 0, 0.293], ["S", "4i", 0.3855, 0, 0.0593], ["Cl", "2d", 0, 0.5, 0.5]], "relaxed_in": "r²SCAN+rVV10", "starting_structure": "a calculated one from the Open Quantum Materials Database"}, "values": {"refractive_index_at_long_wavelengths": 3.01, "electronic_permittivity": 9.04, "refractive_index_at_589_nm": 3.34, "refractive_index_at_589_nm_by_polarisation": {"nearly perpendicular to the ab plane": 3.15, "at 6° from a": 3.4, "along b": 3.46}, "birefringence_at_long_wavelengths": 0.234, "birefringence_at_589_nm": 0.306, "abbe_number": null, "onset_of_direct_absorption_at_1_per_μm_eV": 2.47, "onset_above_band_gap_eV": 0.34, "onset_of_direct_absorption_at_10_per_μm_eV": 3.06, "direct_absorption_at_589_nm_per_μm": 0, "efficiency_of_an_ideal_solar_cell_0.5_μm_thick_by_direct_absorption_percent": 12.0}, "ground_state": {"method": "r²SCAN+rVV10", "program": "dft", "energy_above_hull_meV_per_atom": 36, "magnetic_order": "none"}, "notes_on_the_results": {"notes": ["Every transition is moved up by 0.44 eV, which makes the least direct gap 2.18 eV, as in HSE06. The band gap in HSE06 is 2.14 eV, and without phonons nothing is absorbed between the two.", "The transition across r²SCAN+rVV10's least direct gap, at a point near k = (0.37, 0, −0.35), is weak: its Kane energy 2|p|²/m is 0.24 eV, as a mean over polarisations. The first transition at that point whose mean Kane energy is 1 eV or more lies 1.26 eV higher.", "Some polarisation reaches 1 per μm at 2.34 eV, and at 2.87 eV all of them do, a spread of 0.54 eV. The first polarisation lies at 26° from a and the last along b, 90° apart.", "Up to 9 eV, the mean ε₂, smoothed by 0.1 eV, has peaks of 22 at 4.6 eV and 4.9 at 8.2 eV.", "The mean index rises by 0.3395 from 656 to 486 nm, for an Abbe number of 6.9, which doesn't count, since the crystal absorbs at or near those wavelengths.", "Sunlight (AM1.5G) offers 11.8 mA/cm² above the band gap of 2.14 eV, of which a film 500 nm thick on a mirror, with no reflection at its front, absorbs 7.2. With only the radiative loss of a perfect absorber with that gap, a film's efficiency would be 12.0%.", "Spin–orbit coupling, which is left out, narrows the least direct gap by 0.17 eV, and may move the onsets by as much. The absorption at 589 nm could then be much stronger."]}, "run_times": {"this_property": ["HSE06 single point with band energies (8 atoms, 54 k-points, bands at 7 k-points): 23 s on 16 vCPUs (Intel Xeon).", "r²SCAN+rVV10 single point with independent-particle optics (8 atoms, 108 k-points, 72 bands, k·p interpolation between the k-points): 21 s on 4 vCPUs (Intel Xeon).", "r²SCAN+rVV10 single point with independent-particle optics (8 atoms, 108 k-points, 1 k-point for the optics, 14 empty bands): 16 s on 4 vCPUs (Intel Xeon).", "Together these used 8.6 vCPU-minutes."]}}